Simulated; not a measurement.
{"step": "CHC(C)O* → CCO* + CH*", "face": "Ir(211)", "about": "Part of a network of reactions for the thermal atomic layer deposition of Ir on itself. The slab was cut from the crystal at rev-vdW-DF2's lattice (a = 3.859 Å), and is 8.5 Å thick, with its lowest 50% of atoms held. It has (111) terraces three atoms wide, between (100) steps. In rev-vdW-DF2's tests of this slab with Cl, CO and an adatom, a finer k-mesh than the energies' moved an energy of adsorption by up to 0.008 eV (0.4%), a wider cell (where the site was the same) by 0.009 eV (0.5%), and more held layers by 0.02 eV (1.2%), where the percentages are of those energies' mean size.", "method": "Plane-wave PAW DFT in our DFT code. rev-vdW-DF2 made the structures and vibrations, from starts that learned potentials proposed, and r²SCAN+rVV10, optB88-vdW and RPBE are single points on those structures. optB88-vdW is close kin to rev-vdW-DF2, so their agreement shows little, and RPBE has no dispersion, so it binds large fragments too weakly. A star marks what is adsorbed. Each fragment is alone in its cell on a clean face, where a film that grows is crowded and rough. Energies are electronic, with no zero-point energy unless they say so. The slab is Ir72, with its lowest 36 atoms held, in a cell of 1.09 nm² by 25 Å, with a dipole correction. Its k-mesh is 2×2 shifted for structures and 3×3 shifted for energies, which are extrapolated from a Gaussian smearing of 0.2 eV. Each energy had a search for lower electronic states. rev-vdW-DF2's also tested for a magnet, and the other methods have spin only where it found one. Wavenumbers are with the slab held still, so by the reduced mass the stretch of a bond to one of its atoms is too low, by up to about half where that atom is much the lighter. Reactants and products are each at their lowest found, and apart, from runs that aren't among those timed here. Atoms count as bonded within 1.22 times the sum of their covalent radii plus 0.1 Å, and hollows of different stacking aren't told apart.", "search": "The learned potential PET-MAD began 18 scans and 40 guesses with the bonds half made, and refined the lowest, which it also tried at 24 other places. Another learned potential climbed from 32 copies of the lowest tops. DFT tried 2 of the lowest paths, and a lower one may exist. Moves between sites and conformers are taken to be faster than the step. One calculator jumped between all these structures, which is the likely cause of any warning on its trajectory's energy.", "known_errors": ["Against 15 barriers of small molecules on Ru, Rh, Ir and NiAl, derived from measurements (three are those of functionals that match molecular beams, one of them RPBE), the mean absolute error was 0.41 eV (46% of the mean size) in rev-vdW-DF2, 0.50 (55%) in r²SCAN+rVV10, 0.35 (39%) in optB88-vdW and 0.16 (18%) in RPBE. On average rev-vdW-DF2 put the 7 from the gas 0.56 eV (77%) too low, the 5 splittings on the surface 0.29 eV (31%) too low and the 3 recombinations 0.28 eV (22%) too high. In rev-vdW-DF2, 29 differences between them of over 0.2 eV (0.87 on average) were 58% off, and 86% had the right sign. So rev-vdW-DF2 missed our pass mark (0.2 eV and 25%, with differences under 50% off and 85% right in sign). RPBE met it. Trends between faces are barely tested. No measured case had a halogen, a precursor or a large ligand, or was on Mo or a silicide.", "A random 162 steps were searched again on PET-MAD alone, about three times as hard and from another seed. In rev-vdW-DF2 its top was over 0.1 eV lower (about 14% of a typical barrier) in 24, and that much higher in 11. Only 10 of the lower ones were converged saddles that lead to the products, and those were at most 0.5 eV lower.", "As a test of the program alone, VASP made r²SCAN+rVV10 single points on the same structures for 1099 steps of smaller fragments without spin. Its barriers differed from our DFT code's by a mean 0.004 eV (0.6% of their mean size), and by at most 0.03."], "outcome": "The top is a saddle that was converged on DFT's forces, with a negative curvature along its mode. DFT relaxations from its two sides gave the structures before and after it. Those could stop at 0.05 eV/Å, so either may be a shelf and no true minimum.", "top_above_the_reactants_eV": {"rev-vdW-DF2": 0.92, "r²SCAN+rVV10": 0.97, "optB88-vdW": 0.9, "RPBE": 0.91, "range": "0.07 eV, 8% of their mean size (0.07 eV without RPBE)"}, "reaction_energy_eV": {"rev-vdW-DF2": -0.02, "r²SCAN+rVV10": -0.06, "optB88-vdW": 0.04, "RPBE": 0.0, "range": "0.10 eV, of values near zero (0.10 eV without RPBE)", "signs": "differ"}, "rates": {"about": "By transition-state theory, at kT/h over the highest in free energy of the top and the two sides, with no tunnelling, diffusion or count of equivalent paths. Where two fragments meet, a constant is per site, and is to be multiplied by both coverages. The adsorbate's atoms vibrate harmonically on a rigid slab, with imaginary modes and those under 50 cm⁻¹ raised to that, which understates the entropy of what is loosely bound.", "°C": [200, 300, 400], "forward": {"rev-vdW-DF2_zero_point_change_to_the_top_eV": -0.08, "rev-vdW-DF2_prefactor_over_the_top_at_300_°C_per_s": "2.1e+13", "log10_rate_constant_per_s": {"rev-vdW-DF2": [4.3, 5.9, 7.1], "r²SCAN+rVV10": [3.8, 5.5, 6.7], "optB88-vdW": [4.4, 6.1, 7.2], "RPBE": [4.3, 5.9, 7.1], "range": [0.6, 0.6, 0.5], "range_without_RPBE": [0.6, 0.6, 0.5]}}, "backward": {"rev-vdW-DF2_zero_point_change_to_the_top_eV": 0.0, "rev-vdW-DF2_prefactor_over_the_top_at_300_°C_per_s": "1.2e+13", "log10_rate_constant_per_s": {"rev-vdW-DF2": [3.0, 4.8, 6.0], "r²SCAN+rVV10": [2.1, 4.0, 5.4], "optB88-vdW": [3.8, 5.5, 6.6], "RPBE": [3.2, 5.0, 6.2], "range": [1.7, 1.5, 1.2], "range_without_RPBE": [1.7, 1.5, 1.2]}}}, "in_rev-vdW-DF2": {"apart": {"CHC(C)O*": "C to 3 Ir; C to 2 Ir", "CH*": "C to 3 Ir", "CCO*": "C to 3 Ir; C to 1 Ir"}, "along_the_path": {"before": {"eV_against_the_top_on_the_structures_mesh": -0.9, "parting_C2–C3_Å": 1.49, "bonded": "C to 3 Ir; C to 2 Ir"}, "top": {"eV_against_the_top_on_the_structures_mesh": 0.0, "parting_C2–C3_Å": 2.2, "bonded": "C to 3 Ir; C to 2 Ir"}, "after": {"eV_against_the_top_on_the_structures_mesh": -0.17, "parting_C2–C3_Å": 2.92, "bonded": "C to 3 Ir; C to 2 Ir"}}, "at_the_top": {"bonds_to_the_slab_Å": {"C1–Ir(s)": [2.0, 2.05, 2.05], "C3–Ir(s)": [1.94, 1.94]}, "own_bonds_Å": {"C1–C2": 1.41, "C3–H4": 1.1, "C2–O5": 1.17}, "bader_charge_e": -0.6, "bader_charges_e": {"C1": -0.29, "C2": 1.01, "C3": -0.4, "H4": 0.11, "O5": -1.03}, "work_function_eV": {"clean": 5.53, "with_it": 5.44}, "d_band_centre_of_the_bonded_atoms_when_clean_eV": -2.1, "largest_move_of_a_slab_atom_Å": 0.14, "wavenumbers_cm-1": "342i 47 138 295 369 385 491 533 574 678 766 767 1066 1903 3002", "structure_Å": "C1 0.00 0.00 0.15; C2 -0.30 -0.34 1.48; C3 -1.68 -2.06 1.46; H4 -1.78 -2.18 2.55; O5 -0.14 -0.13 2.63; Ir(s) -1.39 0.52 -1.26; Ir(s) 0.79 -1.26 -1.25; Ir(s) 1.16 1.42 -0.64; Ir(s) -2.86 -1.30 0.12; Ir(s) -0.70 -3.07 0.12"}}, "run_times": ["a search for a fragment's poses with the learned potential PET-MAD (77 atoms): 754 s on 16 vCPUs (Intel Xeon).", "a search for a step's saddles with the learned potential PET-MAD (77 atoms): 973 s on 16 vCPUs (AMD EPYC).", "rev-vdW-DF2 search for a saddle and its ends in our DFT code, with the learned potential PET-MAD choosing the steps (77 atoms): 1,736 s on 16 vCPUs (Intel Xeon).", "rev-vdW-DF2 relaxation of a slab in our DFT code (72 atoms): 37 s on 16 vCPUs (AMD EPYC).", "rev-vdW-DF2 single point on a slab in our DFT code, with a search for lower electronic states, 3 runs (72 to 77 atoms): 23 to 519 s each on 16 vCPUs (AMD EPYC, Intel Xeon).", "r²SCAN+rVV10 single point on a slab in our DFT code, with a search for lower electronic states, 2 runs (72 to 77 atoms): 120 to 269 s each on 16 vCPUs (AMD EPYC).", "optB88-vdW single point on a slab in our DFT code, with a search for lower electronic states, 2 runs (72 to 77 atoms): 48 to 53 s each on 16 vCPUs (AMD EPYC).", "RPBE single point on a slab in our DFT code, with a search for lower electronic states, 2 runs (72 to 77 atoms): 37 to 77 s each on 16 vCPUs (AMD EPYC).", "searches for saddles and their ends with a learned potential, and not DFT (77 atoms): 18 s on one shared H100.", "rev-vdW-DF2 force constants of an adsorbate by finite differences in our DFT code (77 atoms): 1,201 s on 16 vCPUs (Intel Xeon)."]}